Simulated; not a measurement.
{"film": "amorphous In–Ga–Zn oxide (In:Ga:Zn = 4:1:1)", "defect": "one F in place of an O", "series": "F atoms in place of O in amorphous In–Ga–Zn oxide (In:Ga:Zn = 4:1:1), from site to site", "method": "Plane-wave PAW DFT in our DFT code, at the one k-point (¼, ¼, ¼) and at the film's own fixed lattice. r²SCAN found the structures, with the middle of a smooth cutoff at 330 eV in the searches and then at 540 eV. HSE06, DD-PBE0 and HISS are single points at those structures, at 510 eV. DD-PBE0 has 1/ε∞ = 0.257 of exact exchange, by the film's calculated ε∞, and HISS is a double range-separated hybrid. An even number of electrons was relaxed without spin, and then tested for a lower magnetic state in r²SCAN, but not in the hybrids. \"HSE06, relaxed\" is no single point, but has each structure converged again in HSE06. At each charge DFT relaxed starting structures about the site. Where a first round of those gave a form of the wanted sort, with an even number of electrons, a learned potential proposed more. The lowest form of that sort was taken, which needn't be the lowest in the cell. Where hops were searched, it then settled, step by step, into any lower minimum that it reaches with its charge kept, either over less than 0.2 eV or, if that minimum is no hop away, by a way no higher than its lowest hop. The film wasn't annealed about it. At +1 it's the ion F⁻ at the chosen O's site, or within 2.5 Å of it. At −1, r²SCAN searched for a form that traps two further electrons on metals, of which one lies within 4.2 Å of that site or of the ion. Where there is none, or the level (+1/−1) lies over the conduction edge, it's a shallow donor as far as this search shows, and any such trap is at most metastable. Its starts had the ion at or beside its site, so that form and level are for an ion that has had no time to diffuse away. Parting into a neutral vacancy and a distant ion is often lower, and is estimated apart, where both were calculated. That adds the vacancy's formation energy to that of the added ion that is its cell's lowest in r²SCAN, with no interaction or barrier. Charge 0 wasn't searched, since all three traps of one electron that we tested gave it to the band in a larger cell. A formation energy has the Fermi level at the same method's conduction edge, counts F from ½F₂ and O from ½O₂ at rest, and has Kumagai and Oba's correction for a charge's images. A level (q/q′) is the Fermi level at which those charges' lowest forms tie. Unless they say otherwise, levels are counted from the same method's conduction edge in the perfect cell, with its atoms at rest, so a positive one is in the band. The valence edge is that cell's highest filled level, and a level under it means that the holes would rather be in the band. Two charges' forms may lie at different places, and what is calculated from both then includes the energy of that move. The edges are from a 2×2×2 mesh through Γ. Electrons that spread over more than a quarter of the atoms are the band's, and give no value. Atoms' charges and spins, lengths and harmonic wavenumbers are r²SCAN's, the last with all but the defect's own atoms held. A free energy adds the ideal gases, those atoms' modes and an O₂'s spin states, less the chosen O's three modes for each O of the film that those atoms include or replace, and no other change in the film's vibrations or edges. To see whether the glass itself had relaxed, each of r²SCAN's forms was undone and relaxed, which can miss a gain. A form one hop away wasn't, and may include one. It's the end of a hop that was recorded, and others may end lower. In, Ga and Zn count as bonded to O, F or N within 2.65, 2.35 and 2.5 Å, and to Cl within 0.35 more. Two anions are bonded within 2.1 Å, or 2.3 with Cl. A metal's count of O leaves out an added O₂. Its bond to O is broken or made if it passes that length by 0.15 Å on both sides. Coordinates are in Å from the middle of the defect's anions, or from the O that has most of a lone hole, as are a form's distances to the chosen site and to other forms. The film's change leaves out any atom that is added or taken out, with its bonds.", "film's_making": "The film is modelled by 7 cubic, periodic and stoichiometric cells of 174 atoms, with no surface and no hydrogen of their own. A learned potential cooled each from a melt, at 10 K/ps from 1,900 to 700 K, at no pressure. 1 more of this film's cells was dropped for beginning to crystallise. r²SCAN relaxed the cells to zero pressure, though a cube keeps a shear stress of about 1 GPa, and aged them: it put a vacancy (neutral, and +2) or a proton at each O, or a hydride beside each metal atom, relaxed, undid that and relaxed again, and kept any form that was over 0.04 eV lower with no O–O or metal–metal bond. A wider search can still find lower ones. A sputtered or ALD film isn't made so, and its structure may differ.", "known_errors": "At 30 sites of ten such defects in three compositions, r²SCAN's search was repeated with up to twice the starts and other random shakes. Of their 55 forms, 51 kept their energy within 0.05 eV. The other four differed by 0.3 to 0.5 eV (20 to 35% of r²SCAN's mean gap), two each way, so a search can miss a lower form. The two that fell were among the five traps beside F or Cl, so the level (+1/−1) may well be too high, there by 0.15 eV. In cells four times as large, relaxed again in r²SCAN at the lower cutoff and with no new search, 55 formation energies moved by 0.13 eV, and 39 levels by 0.12 (root mean squares; both about 9% of that gap). Those of charged added O, of two holes and of two trapped electrons moved by up to 0.5. At the same structures, 16 r²SCAN levels differed in VASP by 0.04 eV, and 47 formation energies by 0.08 (root mean squares; 3 and 6% of that gap). From each method's conduction edge, 27 two-electron levels of added O, and of N, F or Cl in an O's place, lay on average 0.60 eV higher in r²SCAN than in the RPA with G₀W₀'s edge, and 0.42 higher in HSE06 (20 and 14% of G₀W₀'s gap). DD-PBE0's and HISS's differed from the RPA's by 2 and 4% of it (root mean squares).", "lab_check": "No energy or level of this defect in an amorphous film was compared with a measurement, so those and their trends with composition are unchecked. In crystals, the enthalpies of making ZnF₂ and GaF₃ from their metals' oxides and F₂, with O₂ given off, were compared with measured ones, at 298 K and with r²SCAN's harmonic modes. HSE06's were 2.5% off (0.05 eV for each F; a root mean square), within our bar of 0.2 eV, r²SCAN's and DD-PBE0's 3%, and HISS's 6%. In crystalline In₂O₃ and ZnO, r²SCAN's search found no form that traps further electrons. That agrees with measured films of In₂O₃ and (Mg,Zn)O, in which F is a shallow donor, though most of their F gives no carrier. HSE06's gap of amorphous InGaZnO₄ is 21% under measured ones, and DD-PBE0's and HISS's are 8 to 9% over.", "cell": {"atoms": "In48 Ga12 Zn12 O102", "side_Å": 13.24, "film's_density_g/cm³": 6.37}, "site": "cell 7, site 106 (In3), an O that was chosen at random, apart from its cell's others", "that_O_in_the_perfect_film": {"its_metals_(and_how_many_O_each_has)": "In at 2.08 Å (5 O), In at 2.12 Å (6 O), In at 2.13 Å (6 O)", "Bader_charge_e": -1.28, "electron's_potential_energy_over_the_mean_at_O_eV": 0.57, "atoms_within_3.5_Å_of_it_xyz": "O 0.00 0.00 0.00; In 1.16 1.26 1.18; In -0.01 -1.44 -1.56; In -1.79 0.71 0.92; O -0.67 2.32 1.85; O -1.96 -1.19 2.02; O 1.55 2.65 -0.34; O -1.53 -0.36 -2.76; O -3.19 -0.25 -0.30; O -1.20 -3.00 -0.50; O 0.57 -0.37 3.25; O 3.08 0.34 1.27; O 1.59 -1.02 -2.91"}, "cell's_gap_eV": {"r²SCAN": 1.05, "HSE06": 2.12, "DD-PBE0": 2.87, "HISS": 3.0, "HSE06, relaxed": 2.22}, "calculated_static_permittivity_in_the_correction": 14.0, "charges": [{"charge": "+1", "starting_structures": "26", "it_is": "a fluoride ion", "its_anions": [{"atom": "F", "its_metals_(and_how_many_O_each_has)": "In at 2.24 Å (5 O), In at 2.32 Å (5 O), In at 2.33 Å (5 O)", "Bader_charge_e": -0.8}], "from_the_chosen_site_Å": 0.15, "film's_change": {"furthest_move": "O by 0.74 Å", "move_over_0.5_Å": "3 O", "bonds_broken": "3 In–O", "bonds_made": "3 In–O"}, "atoms_within_3.5_Å_xyz": "F 0.00 0.00 0.00; In 1.20 1.28 1.40; In -1.82 0.79 1.20; In 0.02 -1.67 -1.62; O 1.51 2.57 -0.22; O 0.73 -0.26 2.91; O -3.04 -0.15 -0.17; O -1.88 -1.13 2.16; O -0.67 2.38 1.92; O -1.47 -0.63 -2.74; O -1.30 -3.05 -0.54; O 1.75 -1.12 -2.71; O 3.15 0.44 1.37", "its_own_atoms'_wavenumbers_cm⁻¹": [290, 235, 170], "formation_energy_eV": {"r²SCAN": -1.78, "HSE06": -1.54, "DD-PBE0": -1.21, "HISS": -1.12, "HSE06, relaxed": -1.51}, "of_which_the_images'_correction_in_r²SCAN_eV": 0.1, "to_add_for_a_free_energy_eV": {"against": "1 bar of F₂ and 0.2 bar of O₂"}}, {"charge": "−1", "starting_structures": "47, of which 25 shared their charge with a band, or had no bond to hold it", "it_is": "a fluoride ion, with two electrons trapped near it", "its_anions": [{"atom": "F", "its_metals_(and_how_many_O_each_has)": "In at 2.10 Å (4 O), In at 2.28 Å (5 O)", "Bader_charge_e": -0.79}], "trapped_electrons": {"of_the_highest_filled_level": "In with 4 O has 20% (and gains 0.64 e), In with 4 O has 14% (and gains 0.49 e)", "closest_of_those_metals": "In–In at 2.67 Å, against 3.01 in the perfect film"}, "from_the_chosen_site_Å": 2.26, "film's_change": {"furthest_move": "O by 1.48 Å", "move_over_0.5_Å": "11 O and 5 In", "bonds_broken": "7 In–O", "bonds_made": "9 In–O and 1 Ga–O"}, "atoms_within_3.5_Å_xyz": "F 0.00 0.00 0.00; In -1.03 -1.82 0.11; In 1.59 0.52 -1.54; O 1.84 -1.54 -1.45; O -2.47 -0.80 -1.09; O 3.00 0.34 0.07; O 0.06 1.57 -2.60; In -2.01 1.10 -2.04; O -1.60 2.73 -0.40; O 0.68 2.75 1.68; In 0.16 1.31 3.09; O 0.49 -3.36 0.47", "its_own_atoms'_wavenumbers_cm⁻¹": [366, 238, 149], "trapped_electrons'_Kohn–Sham_level_from_the_conduction_edge_eV": {"r²SCAN": -0.01, "HSE06": -0.48, "DD-PBE0": -1.17, "HISS": -0.93}, "formation_energy_eV": {"r²SCAN": 0.07, "HSE06": 0.1, "DD-PBE0": -0.2, "HISS": 0.08}, "of_which_the_images'_correction_in_r²SCAN_eV": 0.09, "to_add_for_a_free_energy_eV": {"against": "1 bar of F₂ and 0.2 bar of O₂"}}], "between_the_charges'_forms_in_r²SCAN_Å": {"+1 and −1": 2.1}, "levels_from_the_conduction_edge_eV": {"(+1/−1)": {"r²SCAN": 0.92, "HSE06": 0.82, "DD-PBE0": 0.51, "HISS": 0.6}}, "stablest_of_these_charges_at_the_conduction_edge,_before_any_hop": {"r²SCAN": "+1", "HSE06": "+1", "DD-PBE0": "+1", "HISS": "+1"}, "those_methods_agree_on_it": true, "formation_energy_of_this_site's_bare_vacancy,_before_any_settling_elsewhere,_by_charge_eV": {"+2": {"r²SCAN": 2.34, "HSE06": 2.66, "DD-PBE0": 3.36, "HISS": 3.96, "HSE06, relaxed": 2.76}, "0": {"r²SCAN": 3.19, "HSE06": 3.08, "DD-PBE0": 3.11, "HISS": 3.53, "HSE06, relaxed": 3.08}}, "energy_of_filling_it_from_½F₂,_with_electrons_at_the_conduction_edge_eV": {"from charge 0 to +1": {"r²SCAN": -4.97, "HSE06": -4.63, "DD-PBE0": -4.32, "HISS": -4.65, "HSE06, relaxed": -4.59}, "from charge +2 to +1": {"r²SCAN": -4.12, "HSE06": -4.2, "DD-PBE0": -4.57, "HISS": -5.08, "HSE06, relaxed": -4.27}}, "if_it_parts_into_that_vacancy_and_a_distant_ion": {"added_ions_compared_in_this_cell": 2, "formation_energy_of_the_lowest_at_−1_eV": {"r²SCAN": -3.14, "HSE06": -3.01, "DD-PBE0": -3.36, "HISS": -3.62, "HSE06, relaxed": -3.05}, "its_sum_with_the_neutral_vacancy's_eV": {"r²SCAN": 0.05, "HSE06": 0.07, "DD-PBE0": -0.25, "HISS": -0.08, "HSE06, relaxed": 0.02}, "that_sum_over_the_searched_form_at_−1_eV": {"r²SCAN": -0.01, "HSE06": -0.03, "DD-PBE0": -0.05, "HISS": -0.16}, "level_(+1/−1)_with_that_sum,_from_the_conduction_edge_eV": {"r²SCAN": 0.92, "HSE06": 0.81, "DD-PBE0": 0.48, "HISS": 0.52, "HSE06, relaxed": 0.77}}, "notes": ["At charge +1, this is the form into which it settled while its hops were searched, 0.03 eV under the first search's lowest in r²SCAN. ", "At charge −1 the ion lies 2.3 Å from its site, so that form may be better seen as an added ion near a neutral vacancy.", "At charge +1, the film doesn't go back once the defect is undone, but in r²SCAN stays 0.07 eV over where it began.", "At charge −1, in r²SCAN, the highest filled level lies over the conduction edge or within 0.3 eV of it, so in a larger cell the band may take its electrons.", "At charge −1, relaxing in HSE06 led to another structure, with a move of 1.2 Å, so that has no value.", "At charge −1, the film doesn't go back once the defect is undone, but in r²SCAN stays 0.07 eV over where it began.", "In r²SCAN, HSE06, DD-PBE0 and HISS it's a shallow donor here, unless the ion can leave its site behind, and this form at −1 is at most metastable."], "note_on_the_runs": "A run of rough relaxations has up to four, with the time of all and the steps of the longest.", "run_times": ["rough r²SCAN relaxations of a search, in our DFT code, 38 runs (174 atoms): 91 to 1,749 s each on 4 vCPUs (AMD EPYC, Intel Xeon).", "relaxations with a learned potential, and not DFT (174 atoms): 7 s on one shared H100.", "r²SCAN relaxation and single point, in our DFT code, 5 runs (174 atoms): 185 to 882 s each on 8 vCPUs (AMD EPYC, Intel Xeon).", "single points in HSE06, DD-PBE0, HISS, with the search for lower states, in our DFT code, 3 runs (174 atoms): 40 to 55 s each on one H100.", "HSE06 relaxation and single point, in our DFT code, 3 runs (174 atoms): 29 to 44 s each on one H100.", "r²SCAN force constants by finite differences, in our DFT code, 4 runs (174 atoms): 248 to 672 s each on 8 vCPUs (AMD EPYC, Intel Xeon).", "the molecule F₂ in each method, with its modes, in our DFT code (2 atoms): 210 s on 8 vCPUs (Intel Xeon).", "the molecule O₂ in each method, in our DFT code (2 atoms): 58 s on one H200.", "rough r²SCAN relaxations of a search, in our DFT code (174 atoms): 11 s on one H200.", "r²SCAN relaxation and single point, in our DFT code (174 atoms): 15 s on one H200.", "single points in HSE06, DD-PBE0, HISS, with the search for lower states, in our DFT code (174 atoms): 43 s on one H200.", "HSE06 relaxation and single point, in our DFT code (174 atoms): 33 s on one H200.", "single points in r²SCAN, HSE06, DD-PBE0, HISS, with the search for lower states, in our DFT code (174 atoms): 137 s on one H200.", "single points in HSE06, with the search for lower states, in our DFT code (174 atoms): 41 s on one H200."]}